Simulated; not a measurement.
{"formula": "NbMoGaC", "space_group": "P-3m1", "property": "electric field gradients and quadrupole couplings", "method": {"name": "r²SCAN", "program": "dft", "known_error": "In our tests on 74 crystals, 83 quadrupole couplings of various elements lay typically 10% from the measured ones, and within 25% four times in five, though small ones can be far off."}, "notes": ["The gradients are for atoms at rest. Vzz is the tensor's principal value of largest size. A coupling is the size of eQVzz/h, for the isotope's tabulated quadrupole moment Q (Stone, IAEA, INDC(NDS)-0833, 2021). A site's number counts its element's sites in the structure's order."], "structure": {"cell": {"a": 3.111, "c": 13.205}, "sites": [["Nb", "2d", "1/3", "2/3", 0.0931], ["Mo", "2d", "1/3", "2/3", 0.4141], ["Ga", "2d", "1/3", "2/3", 0.7422], ["C", "1a", 0, 0, 0], ["C", "1b", 0, 0, 0.5]], "relaxed_in": "r²SCAN", "starting_structure": "a calculated one, made by putting other elements into a structure from the Materials Project or the Crystallography Open Database and relaxing it with the learned potential PET-OMat"}, "values": {"sites": {"Nb": {"Vzz_1e21_V_per_m2": 4.63, "asymmetry": 0.0, "isotope": "93Nb", "quadrupole_coupling_size_MHz": 35.8, "highest_NQR_line_MHz": 5.97}, "Mo": {"Vzz_1e21_V_per_m2": -0.34, "asymmetry": 0.0, "isotope": "95Mo", "quadrupole_coupling_size_MHz": 0.183, "highest_NQR_line_MHz": 0.055}, "Ga": {"Vzz_1e21_V_per_m2": -12.7, "asymmetry": 0.0, "Vzz_axis": "along c", "isotope": "69Ga", "quadrupole_coupling_size_MHz": 52.7, "highest_NQR_line_MHz": 26.4}, "C1": {"Vzz_1e21_V_per_m2": 0.14, "asymmetry": 0.0}, "C2": {"Vzz_1e21_V_per_m2": 0.0}}}, "ground_state": {"method": "r²SCAN", "program": "dft", "energy_above_hull_meV_per_atom": 52, "magnetic_order": "none"}, "notes_on_the_results": {"notes": ["By Löwdin's projections, Ga's p orbital along the axis of Vzz holds 0.95 electrons, and the two across it 0.64 each on average. These counts move charge from anions to cations, so they compare only between sites with like neighbours, and to about 0.03 electron. In our tests such counts followed large changes of a gradient, but not always those of about 10%.", "At C2, Vzz is under 0.005 in size, and is counted as zero.", "At Nb, Mo and C1, a coarser mesh of k-points may change the gradient by up to a quarter, or by 0.04 × 10²¹ V/m² where it is small."]}, "run_times": {"this_property": ["r²SCAN single point with electric field gradients, 2 runs (8 atoms): 7 s (2,000 k-points) and 13 s (4,500 k-points) on 16 vCPUs (AMD EPYC).", "r²SCAN single point (8 atoms, 972 k-points): 16 s on 4 vCPUs (AMD EPYC).", "Together these used 6.4 vCPU-minutes."]}}